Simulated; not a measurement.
{"formula": "MgMnO4", "space_group": "C222_1", "property": "magnetic moments under pressure", "method": {"name": "r²SCAN+U (U = 1.7 eV on Mn), from cells of slightly less and more volume with the shape and atoms relaxed, at 0 K", "program": "dft", "known_error": "In our tests of r²SCAN on three strongly magnetic metals, the net moment's fall with pressure was within 12% of the measured one in two of them, but three times too small in YFe₂, and in 29 crystals whose d ln m/d ln V was 1 or more, another meta-GGA found no magnetic order in half, and typically differed by a factor of two in the rest."}, "notes": ["The remaining notes are on the crystal's structure and ground state.", "r²SCAN+U can choose the wrong magnetic order, or give one to a crystal that really has none.", "With a U, an order of the d orbitals can distort a crystal far more than it really does."], "caution": "Some of these results are doubtful; see the notes after them.", "values": {"log_moment_slope_with_log_volume": -0.05, "hydrostatic_bulk_modulus_GPa": 63.7}, "structure": {"cell": {"a": 5.45, "b": 8.261, "c": 6.351}, "sites": [["Mg", "4a", 0.0038, 0, 0], ["Mn", "4b", 0, 0.36, 0.25], ["O", "8c", 0.0004, 0.2482, 0.4577], ["O", "8c", 0.2466, 0.0255, 0.7481]], "relaxed_in": "r²SCAN+U (U = 1.7 eV on Mn)", "starting_structure": "a calculated one, made by putting other elements into a structure from the Materials Project or the Crystallography Open Database and relaxing it with the learned potential PET-OMat"}, "ground_state": {"method": "r²SCAN+U", "program": "dft", "energy_above_hull_meV_per_atom": 256, "magnetic_order": "ferromagnetic"}, "notes_on_the_results": {"notes": ["With 2% less and more volume (steps of 0.02 in ln V), and the shape and atoms relaxed, in the same magnetic order, the pressure changes by +1.33 and −1.22 GPa, which is a bulk modulus of 63.7 GPa. Each 1% of volume changes a by 0.08%, b by 0.43% and c by 0.49%.", "The integral of the spin density's size, which is 0.25 μB per atom, changes by +0.09% when squeezed and by −0.11% when stretched, so d ln m/d ln V is −0.05. The net moment doesn't change.", "Its elastic constants didn't settle whether the structure is mechanically stable, and these results are for it with its symmetry kept.", "The remaining notes are on the crystal's structure and ground state.", "The crystal's structure is within 0.1 Å of space group Cmcm.", "The crystal's relaxation began in space group Cmcm with 12 atoms in the primitive cell, and didn't keep that symmetry.", "The gap depends on the magnetic order: on the k-points of the final runs in r²SCAN+U, an order with opposed spins at +14.9 meV per Mn has a gap of about 0.4 eV, where the given order has none.", "The crystal comes out as a metal with its U, which suits insulators: a U favours moments, and an order of charges or orbitals that would open a gap can be missed."]}, "run_times": {"this_property": ["r²SCAN+U relaxation in a fixed cell, 6 runs (12 atoms, 576 k-points, spin-polarised): from 31 s (1 step) to 68 s (5 steps) on 16 vCPUs (AMD EPYC), summing to 5.1 min."]}}